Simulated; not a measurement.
{"material": "amorphous SiO₂/largely crystalline HfO₂ with an oxide layer of 50% Dy and 50% Li", "family": "dipole layers between amorphous silica and largely crystalline hafnia", "design": {"dopant": "Li", "codopant": "Dy", "share": 50}, "added_cations_1e14_per_cm2": {"Dy": 3.63, "Li": 3.63}, "method": "Learned potentials made this structure. NEP89 quenched the two films, and PET-MAD relaxed them, and then, with every mass set to 25 u, melted the middle of the stack at 5000 K, held it at 3200 K for 4.5 ps, cooled it to 1400 K in 9 ps and then to 100 K, and relaxed it. r²SCAN in our DFT code at 500 eV (PAW, Γ point, dipole correction) then relaxed it for up to 12 steps, towards 0.12 eV/Å. Atoms tagged 0 stayed where the potentials put them, and those tagged 2 moved as one body. The undoped stacks' and crystalline oxides' values were calculated beforehand in our DFT code, with the same PAW files. A threshold shift is the vacuum step of a blank, which is the same stack with a layer of HfO₂, less this stack's. The learned potential is poor for open 4f shells, so it melted Y in place of Dy, and only the DFT relaxation tells the two apart. There Dy is trivalent, with its 4f electrons held in the core, so their levels are left out of the gap.", "check_against_measurements": "This method missed its check: for six elements, differences between mean shifts were 0.32 V off, where 0.25 was allowed and predicting no change gives 0.44. That supports a large change's direction, and not its size. The other quantities are unchecked. Measured with Dy alone, in other stacks: about −0.25 V from a 1 nm cap, of which an unknown share reached the interface (Van Elshocht et al., Journal of Vacuum Science and Technology B 27, 209, 2009). No measured shift was compared for Li.", "limits": "There is no silicon channel, gate metal or fixed charge, and the layer was put at the interface by hand. The potentials have no explicit long-range electrostatics. PET-MAD's energies favour large dipoles more than r²SCAN's do, so it probably exaggerates differences between layers. The slab's free faces can set its gap. The melt's height is fixed by an assumed volume for each oxide, which the added thickness mostly repeats.", "note": "This is one small glass. Its step scatters from glass to glass by 0.6 to 1.2 V, depending on the layer, so only the mean of many is a prediction. A state's shares are as our DFT code divides it among the atoms, and another division would give other shares.", "caution": "Some of these results are doubtful; see the notes after them.", "zero_of_the_shifts": "The blank only adds HfO₂ to HfO₂, which should shift nothing, yet its vacuum step lies 0.26 ± 0.05 V from that of the stack with no layer, for an unknown cause. So the zero of these shifts is unsure by about that much, and those from the blank were mostly more negative than the measured ones.", "threshold_shift_of_all_cells_V": {"mean": -0.614, "standard_error": 0.071, "cells": 128, "mean_from_the_stack_with_no_layer": -0.349}, "r2SCAN": {"vacuum_step_hafnia_less_silica_eV": -1.373, "slab_gap_eV": 3.979, "highest_filled_state_shares": {"O": 0.95, "Si": 0.01, "Hf": 0.03, "Li": 0.01, "Dy": 0.01}, "lowest_empty_state_shares": {"O": 0.42, "Si": 0.0, "Hf": 0.56, "Li": 0.0, "Dy": 0.02}, "threshold_shift_V": -0.63, "largest_force_left_eV_per_angstrom": 0.498, "dopants": {"Dy": {"effective_coordination_number": 4.75, "oxygen_bond_angstrom": 2.246, "share_of_its_oxygens_on_Si": 0.47, "share_of_its_oxygens_on_Hf": 0.71}, "Li": {"effective_coordination_number": 3.0, "oxygen_bond_angstrom": 1.907, "share_of_its_oxygens_on_Si": 0.17, "share_of_its_oxygens_on_Hf": 0.75}}, "Si_O_Si_bridges": 42, "oxygens_on_one_Si": 12, "O_O_bonds": 0}, "structure_from_the_learned_potentials": {"cell_angstrom": [10.5, 10.5, 29.0], "elements": "O O Si O Si Si Si O O O O Si O O O O O O O Si O Si O Si O Si Si O O Si O Si O O O O O Si O O Si O Si Si O O Si O O O O Si Si O O O Si O Si O O O O O O O O Si O Si Si O Hf O O Hf O Hf O O Hf O Hf O O O O O Hf Hf O O Hf O O O O Hf O O Hf O O O O O O O Hf Hf O O O O Hf O Hf O Hf Hf O O Hf Hf Hf O O Hf O O Hf O Hf O O O O Hf O Hf O O O O Li Dy Dy O Dy O Dy O O Li O Li O O O Li", "tags": "0111000110110110100101010110110110111100010001011111101100011000100111012211111112222121122112112121121111221221212222211222112122222111221121211111111111111111", "positions_angstrom": [[1.367, 3.552, 9.304], [0.992, 5.395, 11.095], [6.972, 4.78, 9.853], [4.756, 3.658, 12.296], [2.68, 0.043, 7.509], [1.785, 3.06, 7.808], [7.221, 2.867, 6.193], [4.855, 9.026, 13.107], [8.949, 0.072, 10.859], [1.906, 1.447, 7.741], [7.799, 8.2, 11.509], [3.367, 8.573, 12.52], [5.672, 4.278, 8.896], [8.628, 9.325, 14.236], [4.423, 6.162, 12.738], [3.459, 10.0, 8.855], [2.001, 5.422, 13.526], [0.466, 3.497, 6.883], [2.461, 7.602, 8.835], [3.43, 6.035, 14.026], [6.526, 1.433, 5.792], [1.074, 10.075, 13.508], [8.234, 2.994, 7.545], [7.609, 9.647, 10.868], [9.153, 5.465, 6.815], [4.706, 5.111, 11.552], [6.327, 8.02, 16.47], [6.089, 9.77, 7.026], [6.578, 0.037, 11.769], [5.424, 0.017, 12.886], [8.081, 5.749, 9.134], [10.479, 10.142, 10.846], [2.157, 2.972, 11.773], [5.876, 3.805, 6.406], [3.062, 2.602, 14.12], [0.204, 9.442, 12.293], [6.056, 5.648, 10.903], [1.996, 4.274, 10.587], [10.291, 7.312, 8.128], [7.688, 7.738, 7.603], [4.943, 3.433, 7.717], [6.465, 6.905, 15.294], [8.811, 6.591, 7.936], [9.366, 3.856, 6.663], [3.839, 0.305, 6.361], [3.886, 8.568, 10.956], [5.399, 0.698, 6.758], [3.475, 4.9, 10.496], [10.208, 6.582, 13.075], [7.83, 4.769, 13.382], [2.588, 9.929, 13.015], [1.113, 6.325, 12.437], [8.346, 3.539, 12.426], [5.242, 8.067, 8.816], [7.735, 3.727, 10.878], [10.013, 3.275, 12.168], [3.756, 8.474, 9.387], [8.5, 3.417, 5.273], [6.584, 8.789, 8.193], [4.354, 1.136, 12.317], [2.097, 7.557, 12.164], [1.533, 9.385, 7.213], [3.312, 3.668, 7.506], [7.314, 9.8, 9.242], [5.989, 0.472, 14.362], [0.505, 9.265, 9.605], [5.182, 1.82, 7.948], [0.63, 2.121, 12.122], [8.027, 2.196, 13.298], [3.667, 2.52, 12.687], [1.046, 8.33, 8.391], [0.723, 1.108, 10.872], [8.353, 9.812, 22.192], [4.855, 0.748, 23.72], [6.109, 7.433, 18.026], [9.723, 8.747, 15.933], [9.557, 0.584, 16.027], [2.936, 8.155, 16.354], [8.453, 9.809, 20.032], [1.4, 9.712, 20.023], [9.827, 3.413, 19.481], [10.1, 5.68, 21.911], [1.348, 4.561, 22.196], [3.103, 0.424, 21.908], [3.101, 5.671, 21.901], [0.674, 1.218, 13.485], [10.103, 0.429, 21.9], [3.241, 1.596, 19.19], [1.411, 5.611, 17.784], [6.602, 7.147, 23.293], [1.35, 0.746, 23.721], [3.291, 7.031, 17.973], [2.885, 8.317, 19.531], [1.348, 3.188, 23.67], [4.043, 5.135, 15.193], [10.09, 4.84, 18.117], [4.847, 3.19, 23.674], [8.048, 0.717, 14.627], [3.1, 3.146, 21.714], [4.743, 9.138, 20.031], [1.726, 0.681, 18.37], [8.349, 6.0, 23.727], [10.033, 9.378, 17.924], [1.369, 4.186, 20.004], [1.121, 7.107, 19.41], [0.034, 1.715, 18.394], [10.101, 8.403, 21.714], [6.601, 8.401, 21.71], [6.672, 8.837, 19.447], [10.102, 7.15, 23.299], [4.852, 5.998, 23.716], [4.914, 4.482, 20.056], [10.103, 3.153, 21.713], [7.337, 1.459, 16.396], [3.102, 7.145, 23.289], [3.102, 8.397, 21.705], [10.103, 1.896, 23.294], [6.603, 0.428, 21.903], [6.602, 1.894, 23.298], [2.966, 3.353, 15.982], [6.506, 0.114, 18.504], [8.353, 0.746, 23.72], [1.352, 9.811, 22.192], [3.102, 1.894, 23.298], [9.939, 8.255, 19.613], [3.02, 4.322, 17.863], [8.351, 8.442, 23.666], [3.245, 3.495, 19.635], [4.851, 8.439, 23.663], [8.354, 3.188, 23.668], [4.851, 4.557, 22.195], [6.602, 5.676, 21.904], [8.352, 4.563, 22.198], [2.729, 9.525, 17.802], [2.185, 1.581, 16.63], [8.362, 4.549, 20.18], [1.354, 8.44, 23.665], [4.853, 9.811, 22.192], [8.245, 2.169, 19.119], [8.518, 0.615, 17.922], [1.354, 5.999, 23.722], [7.635, 9.028, 16.692], [6.597, 3.149, 21.717], [1.158, 7.191, 16.498], [6.853, 1.83, 20.26], [6.259, 4.534, 15.393], [8.152, 7.176, 13.449], [4.951, 8.936, 16.284], [6.756, 5.463, 19.084], [9.215, 6.912, 15.54], [5.337, 0.752, 16.642], [8.23, 7.291, 19.458], [4.921, 2.854, 16.285], [0.36, 5.935, 14.995], [0.971, 9.376, 14.956], [8.88, 5.578, 16.851], [3.244, 7.591, 14.411], [1.249, 4.456, 16.057], [7.226, 4.78, 17.17], [0.327, 1.994, 16.21]]}, "structure_after_r2SCAN": {"cell_angstrom": [10.5, 10.5, 29.0], "elements": "O O Si O Si Si Si O O O O Si O O O O O O O Si O Si O Si O Si Si O O Si O Si O O O O O Si O O Si O Si Si O O Si O O O O Si Si O O O Si O Si O O O O O O O O Si O Si Si O Hf O O Hf O Hf O O Hf O Hf O O O O O Hf Hf O O Hf O O O O Hf O O Hf O O O O O O O Hf Hf O O O O Hf O Hf O Hf Hf O O Hf Hf Hf O O Hf O O Hf O Hf O O O O Hf O Hf O O O O Li Dy Dy O Dy O Dy O O Li O Li O O O Li", "tags": "0111000110110110100101010110110110111100010001011111101100011000100111012211111112222121122112112121121111221221212222211222112122222111221121211111111111111111", "positions_angstrom": [[1.367, 3.552, 9.304], [0.908, 5.518, 10.969], [6.945, 4.815, 9.848], [4.686, 3.838, 12.298], [2.68, 0.043, 7.509], [1.785, 3.06, 7.808], [7.221, 2.867, 6.193], [4.816, 9.206, 13.045], [8.928, 0.164, 10.801], [1.906, 1.447, 7.741], [7.74, 8.331, 11.526], [3.33, 8.633, 12.504], [5.672, 4.278, 8.896], [8.752, 9.46, 14.007], [4.386, 6.375, 12.628], [3.459, 10.0, 8.855], [2.011, 5.51, 13.312], [0.466, 3.497, 6.883], [2.461, 7.602, 8.835], [3.368, 6.198, 13.894], [6.526, 1.433, 5.792], [1.063, 10.22, 13.385], [8.234, 2.994, 7.545], [7.577, 9.756, 10.853], [9.153, 5.465, 6.815], [4.662, 5.26, 11.495], [6.057, 8.375, 16.154], [6.089, 9.77, 7.026], [6.525, 0.186, 11.693], [5.306, 0.21, 12.745], [8.081, 5.749, 9.134], [10.454, 10.228, 10.771], [2.105, 3.116, 11.728], [5.876, 3.805, 6.406], [3.034, 2.72, 14.093], [0.185, 9.557, 12.224], [6.036, 5.736, 10.85], [1.952, 4.401, 10.532], [10.291, 7.312, 8.128], [7.688, 7.738, 7.603], [4.943, 3.433, 7.717], [6.219, 7.136, 15.112], [8.811, 6.591, 7.936], [9.366, 3.856, 6.663], [3.839, 0.305, 6.361], [3.901, 8.572, 10.95], [5.399, 0.698, 6.758], [3.431, 5.03, 10.438], [10.16, 6.679, 13.047], [7.788, 4.805, 13.373], [2.567, 10.044, 12.911], [1.043, 6.445, 12.327], [8.306, 3.591, 12.4], [5.242, 8.067, 8.816], [7.673, 3.758, 10.868], [9.982, 3.4, 12.102], [3.756, 8.474, 9.387], [8.5, 3.417, 5.273], [6.584, 8.789, 8.193], [4.235, 1.308, 12.124], [1.993, 7.698, 12.035], [1.533, 9.385, 7.213], [3.312, 3.668, 7.506], [7.314, 9.8, 9.242], [5.81, 0.793, 14.185], [0.505, 9.265, 9.605], [5.182, 1.82, 7.948], [0.596, 2.256, 12.016], [8.052, 2.203, 13.188], [3.602, 2.678, 12.639], [1.046, 8.33, 8.391], [0.702, 1.201, 10.805], [8.103, 10.278, 22.056], [4.605, 1.213, 23.583], [6.058, 7.933, 17.772], [9.644, 8.951, 15.811], [9.437, 0.744, 15.875], [2.662, 8.567, 16.148], [8.212, 10.219, 19.937], [1.159, 10.153, 19.867], [9.586, 3.812, 19.344], [9.85, 6.146, 21.774], [1.098, 5.026, 22.06], [2.853, 0.89, 21.771], [2.851, 6.137, 21.765], [0.689, 1.369, 13.402], [9.853, 0.895, 21.763], [3.076, 2.047, 19.077], [1.21, 5.996, 17.644], [6.353, 7.613, 23.156], [1.101, 1.212, 23.584], [3.012, 7.436, 17.787], [2.608, 8.742, 19.355], [1.098, 3.654, 23.534], [3.992, 5.308, 15.046], [9.906, 5.171, 17.929], [4.598, 3.655, 23.538], [7.883, 0.726, 14.524], [2.85, 3.611, 21.578], [4.497, 9.536, 19.84], [1.565, 1.14, 18.263], [8.1, 6.465, 23.59], [9.483, 9.574, 17.77], [1.143, 4.637, 19.855], [0.863, 7.54, 19.282], [-0.206, 1.984, 18.466], [9.851, 8.868, 21.577], [6.352, 8.867, 21.573], [6.436, 9.244, 19.317], [9.852, 7.616, 23.162], [4.602, 6.464, 23.579], [4.671, 4.964, 19.932], [9.853, 3.619, 21.576], [7.253, 1.846, 16.186], [2.853, 7.61, 23.152], [2.852, 8.863, 21.569], [9.854, 2.362, 23.158], [6.354, 0.894, 21.766], [6.353, 2.36, 23.161], [2.812, 3.692, 15.897], [6.393, 0.413, 18.249], [8.103, 1.212, 23.584], [1.102, 10.277, 22.055], [2.852, 2.36, 23.162], [9.641, 8.616, 19.523], [2.829, 4.706, 17.736], [8.102, 8.907, 23.529], [3.024, 3.938, 19.52], [4.601, 8.905, 23.527], [8.104, 3.654, 23.531], [4.602, 5.022, 22.059], [6.353, 6.142, 21.768], [8.102, 5.029, 22.061], [2.416, 9.92, 17.627], [1.908, 1.966, 16.486], [8.135, 4.974, 20.032], [1.104, 8.906, 23.528], [4.603, 10.276, 22.055], [7.965, 2.63, 18.912], [8.372, 1.06, 17.761], [1.104, 6.464, 23.585], [7.191, 9.574, 15.996], [6.347, 3.615, 21.58], [0.829, 7.642, 16.404], [6.614, 2.385, 20.116], [6.147, 4.656, 15.308], [8.048, 7.276, 13.412], [4.621, 9.23, 16.073], [6.515, 5.915, 18.97], [8.962, 7.148, 15.479], [5.265, 1.019, 16.415], [7.928, 7.67, 19.466], [4.74, 3.128, 16.292], [0.111, 6.195, 14.896], [0.992, 9.679, 14.91], [8.643, 5.844, 16.742], [3.107, 7.764, 14.247], [1.22, 5.001, 15.868], [6.983, 5.147, 17.113], [0.436, 1.679, 15.261]]}, "notes_on_the_results": {"known_limit": "Where our DFT code holds a lanthanide's 4f shell in the core, it uses pslibrary's PAW files with an added f projector. That projector was set by agreement with VASP, so a repeat in VASP isn't wholly independent. "}, "run_times": ["melt and quench of 2 cells with the learned potential PET-MAD, 64 runs (160 atoms): 2,082 to 7,195 s each on 4 vCPUs (AMD EPYC, Intel Xeon).", "r²SCAN relaxation in our DFT code, 128 runs (160 atoms): 103 to 866 s each on 16 vCPUs (AMD EPYC, Intel Xeon).", "HSE06 single point in our DFT code, 4 runs (160 atoms): 633 to 886 s each on 16 vCPUs (AMD EPYC, Intel Xeon)."]}